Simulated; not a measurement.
{"formula": "Ag2CrTi2S6", "space_group": "C2/m", "property": "relaxed structure and formation energy", "method": {"name": "r²SCAN", "program": "dft", "known_error": "On compounds other than oxides and halides in our tests, it missed measured formation enthalpies by 0.06 eV per atom and volumes by 1.6% on average. Its competing phases and elements may have used any of our builds. Put on one zero, their energies agreed within 0.13 meV per atom in nine of ten, but about one magnetic run in fifty ended in another state."}, "notes": ["A learned potential took the relaxation's first steps, and DFT finished it. No distortion of lower symmetry was looked for, except any that an order of spins or orbitals brings, so the crystal may be unstable against one.", "The hull is built from a list of measured and predicted phases of these elements, in the same method. Most of those were relaxed by a learned potential and then loosely by DFT, which in a few left the potential's cell as it was.", "In our tests the cohesive energies of 22 transition metals missed by 0.4 eV per atom on average, and a compound carries its elements' errors in proportion.", "A label such as S1 counts that element's sites, in the structure's order.", "The formation energy is relative to fcc Ag, antiferromagnetic bcc Cr, ω-Ti (lower in r²SCAN than its usual form) and orthorhombic S₈.", "Our list of phases has no other structure of this formula, so none was compared.", "Its gap is called direct or indirect in the zone of the magnetic cell, which is twice as large as the crystal's primitive cell and folds its bands.", "r²SCAN can choose the wrong magnetic order, or give one to a crystal that really has none."], "caution": "Some of these results are doubtful; see the notes after them.", "values": {"formation_energy_eV_per_atom": -1.051, "energy_above_hull_meV_per_atom": 39, "cohesive_energy_eV_per_atom": 4.35, "band_gap_eV": 0.26, "gap_is_direct": true, "least_direct_gap_eV": 0.26, "density_g_per_cm3": 4.36, "volume_Å3_per_atom": 19.25, "magnetic_order": "antiferromagnetic", "kind_of_order_is_decided_in_this_method": true, "net_moment_μB_per_formula_unit": 0.0, "dimensions_of_bonding": 3, "is_polar": false, "nearest_neighbours_Å": {"Cr–S": 2.4, "Ti–S": 2.4, "Ag–S": 2.45}, "neighbours": {"Ag": "6 S (2 at 2.45, 2 at 2.95 and 2 at 3.25 Å, the nearest two 170° apart) and 1 Ag at 3.10 Å", "Cr": "6 S (4 at 2.40 and 2 at 2.43 Å) [CrS₆ octahedron, angles 85 to 95°]", "Ti": "6 S (2 at 2.40, 2 at 2.45 and 2 at 2.56 Å) and 1 Ti at 3.18 Å [TiS₆ octahedron, angles 79 to 97°]", "S1": "2 Ti at 2.40 Å, 1 Cr at 2.43 Å and 2 Ag at 2.95 Å", "S2": "1 Cr at 2.40 Å, 2 Ti at 2.45 and 2.56 Å and 2 Ag at 2.45 and 3.25 Å"}, "shortest_distances_of_other_pairs_Å": {"Ag–Ti": 3.37, "Cr–Ti": 3.39}, "lowest_mixture_of_other_formulas": [{"formula": "AgTi4S8", "space_group": "C2/m", "share_of_atoms": 0.591, "formation_energy_eV_per_atom": -1.387, "structure_is_by_analogy": true}, {"formula": "AgCrS2", "space_group": "R-3m", "share_of_atoms": 0.364, "formation_energy_eV_per_atom": -0.744, "structure_is_by_analogy": true}, {"formula": "Ag", "share_of_atoms": 0.045}], "energy_above_that_mixture_meV_per_atom": 39}, "structure": {"cell": {"a": 5.996, "b": 10.659, "c": 8.139, "beta": 125.48}, "sites": [["Ag", "4g", 0, 0.1456, 0], ["Cr", "2c", 0, 0, 0.5], ["Ti", "4h", 0, 0.3506, 0.5], ["S", "4i", 0.498, 0, 0.72], ["S", "8j", 0.0005, 0.1652, 0.3007]], "relaxed_in": "r²SCAN", "before_relaxation": {"source": "a calculated one from the Alexandria database", "space_group": "C2/m", "cell": {"a": 5.915, "b": 10.352, "c": 7.679, "beta": 101.88}, "sites": [["Ag", "4g", 0, 0.1567, 0], ["Cr", "2c", 0, 0, 0.5], ["Ti", "4h", 0, 0.3438, 0.5], ["S", "4i", 0.3773, 0, 0.6903], ["S", "8j", 0.1108, 0.165, 0.3164]]}}, "notes_on_the_results": {"notes": ["The crystal's relaxation moved far from the starting structure.", "Through its 6 S, Ag shares faces with 2 Ti, edges with 3 Ag, and corners with 6 Cr and 6 Ti. Through its 6 S, Cr shares edges with 6 Ti, and corners with 12 Ag. Through its 6 S, Ti shares faces with 2 Ag, edges with 3 Cr and 3 Ti, and corners with 6 Ag.", "The AgCrS₂ in the mixture lies 14 meV per atom below a measured form, which is in space group R3m (COD 1534298).", "Calculated moments can open a gap as narrow as this crystal's in one that is really a metal, as r²SCAN's do in TaSe₂, though a real gap may also be wider."]}, "run_times": {"relaxation_and_ground_state": ["The learned potential PET-OMat, first guess at the structure, which DFT may not use (11 atoms): 9 s on 4 vCPUs (AMD EPYC).", "r²SCAN single point, 2 runs (11 atoms): 15 s (45 k-points, spin-polarised) and 20 s (240 k-points, light settings) on 4 vCPUs (AMD EPYC).", "r²SCAN single point, 17 runs (spin-polarised): from 9 s (11 atoms, 240 k-points, light settings) to 49 s (22 atoms, 120 k-points, light settings) on 16 vCPUs (AMD EPYC), summing to 7.0 min.", "r²SCAN relaxation, 4 runs (spin-polarised): from 20 s (11 atoms, 192 k-points, 3 steps) to 35 s (11 atoms, 80 k-points, 15 steps) on 16 vCPUs (AMD EPYC), summing to 1.7 min.", "r²SCAN single point with band energies, 2 runs (22 atoms, 240 k-points, spin-polarised): 57 s (bands at 53 k-points) and 67 s (bands at 106 k-points) on 16 vCPUs (AMD EPYC).", "Together these used 2.9 vCPU-hours."]}}